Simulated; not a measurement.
{"formula": "Mo3B", "space_group": "Cmcm", "property": "orbital make-up of the electronic states", "method": {"name": "r²SCAN, with Löwdin's projections of the states", "program": "our DFT code", "known_error": "In our tests on 61 crystals, our DFT code and VASP agreed within 0.05 eV on a centre and 1 point on a share nine times in ten, but another choice of orbitals often changes a share by 10 to 60% of itself, and typically moves a centre by 0.1 eV, or by 0.3 for an early metal's d and 0.7 for a metal's p."}, "notes": ["Our DFT code projects the states on free atoms' orbitals, made orthogonal by Löwdin's method, and our own script averages over energy, so counts and shares are approximate.", "A shell's centre is the mean energy of the middle 80% of its filled states, over all its element's atoms, and its marks are the means around their 10% and 90% points. Its count includes its share of the bonds, so a formally empty shell has one too.", "Energies are from the Fermi level, and states are counted down to −17 eV. A shell may have gaps between its marks, so its centre is a mean and needn't be a level. Weight in a distant band can pull a mark far out, and the centre too.", "Densities of states are of both spins, and are converged to about 5%, except beside narrow peaks and in dips. Those at the Fermi level are averaged over about 0.1 eV, so beside a steep edge they take in its tail.", "The rest of the states lies in shells that aren't named, such as most elements' outer s, or in no orbital, as between the atoms. Most metals' empty p shells aren't projected on, so their neighbours' counts and shares take in part of that weight."], "structure": {"cell": {"a": 3.143, "b": 9.151, "c": 7.31}, "sites": [["Mo", "4c", 0, 0.058, 0.25], ["Mo", "8f", 0, 0.3548, 0.0566], ["B", "4c", 0, 0.7561, 0.25]], "relaxed_in": "r²SCAN", "starting_structure": "a calculated one from the Alexandria database"}, "values": {"filled_shells": {"Mo 4d": {"electrons_per_atom": 5.1, "centre_eV": -2.85, "lower_mark_eV": -5.6, "upper_mark_eV": -0.7}, "B 2p": {"electrons_per_atom": 2.5, "centre_eV": -3.83, "lower_mark_eV": -5.6, "upper_mark_eV": -1.4}}, "states_at_the_fermi_level_per_eV_per_atom": 0.63, "mean_states_per_eV_per_atom_in_ranges_from_the_fermi_level": {"−1.5 to 0 eV": 0.65, "−0.3 to 0 eV": 0.63, "0 to 0.3 eV": 0.6, "0 to 1.5 eV": 0.6}, "shares_at_the_fermi_level_percent": {"Mo 4d": 91, "B 2p": 4, "the rest": 5}, "states_at_the_fermi_level_per_eV_per_atom_of_its_element": {"Mo 4d": 0.76, "B 2p": 0.091}}, "ground_state": {"method": "r²SCAN", "program": "our DFT code", "energy_above_hull_meV_per_atom": 79, "magnetic_order": "none"}, "notes_on_the_results": {"notes": ["Within 1.5 eV of the Fermi level the density of states, per eV and atom and averaged over about 0.1 eV, is highest (1.12) at the lower end of that range. Within 1.5 eV of the Fermi level it is lowest (0.51) at −0.50 eV."]}, "run_times": {"this_property": ["Our DFT code, r²SCAN single point with density of states (8 atoms, 720 k-points, 4,356-point k-mesh for the density of states): 27 s on 16 vCPUs (AMD EPYC)."]}}